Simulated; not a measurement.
{"formula": "KCaBe2(BO3)2F", "space_group": "P-31c", "property": "phonon spectrum", "method": {"name": "harmonic phonons by finite displacements in r²SCAN", "program": "The DFT code for the forces and phonopy 4.13 for the interpolation, with our own scripts for the force constants and sums", "known_error": "In our tests of r²SCAN on insulators without moments, the highest optical frequency at Γ, without any longitudinal shift, was typically 1.3% from the measured one (91 crystals) and the entropy at 298 K 1.2% (62), with nine in ten within about 6 and 4%, but one soft polar mode was 30% too low."}, "notes": ["The force constants are from frozen waves at 4 distinct wavevectors, on a superlattice that is at least 9 Å across.", "The LO–TO splitting is from Born charges and ε∞ found by perturbation theory with r²SCAN.", "The optical frequencies at Γ are without the shift of the longitudinal modes.", "On a superlattice under 10 Å across the displacements may be off by 5% or more, since it has few of the long waves on which they rest.", "The sums over the modes are given whether or not the crystal survives to each temperature, and leave out anharmonicity and thermal expansion.", "An instability between the calculated wavevectors could be missed, as could a weak one to a uniform strain.", "The Debye temperature is that of a Debye spectrum with the same mean frequency, and can lie far from the usual one, which rests on the sound waves.", "The dispersion's lines are in the reciprocal axes of the conventional cell, and run from Γ up to the wave that doubles the primitive cell. A point with * is interpolated, which is least sure for the lowest branches, and can make a real mode imaginary. At ζ = 0 the longitudinal modes have their shift for that direction. On a superlattice under 10 Å across, a low mode with * can be off by half or more, as one was in our test of HfVGe.", "The remaining notes are on the crystal's structure and ground state.", "The gap in r²SCAN is typically 20 to 30% too narrow, by our tests."], "structure": {"cell": {"a": 4.709, "c": 14.563}, "sites": [["K", "2a", 0, 0, 0.25], ["Ca", "2b", 0, 0, 0], ["Be", "4f", "1/3", "2/3", 0.1332], ["B", "4f", "1/3", "2/3", 0.6055], ["O", "12i", 0.0223, 0.3984, 0.6044], ["F", "2c", "1/3", "2/3", 0.25]], "relaxed_in": "r²SCAN", "starting_structure": "a measured one from the Crystallography Open Database"}, "values": {"has_imaginary_modes": false, "highest_frequency_cm-1": 1402, "optical_frequencies_at_gamma_cm-1": [60, 60, 77, 77, 106, 106, 139, 139, 145, 148, 148, 154, 167, 167, 184, 186, 186, 188, 188, 221, 229, 229, 247, 263, 293, 293, 299, 299, 316, 332, 332, 342, 342, 359, 365, 408, 417, 484, 488, 510, 602, 637, 637, 638, 638, 638, 638, 639, 639, 639, 655, 742, 780, 783, 789, 817, 817, 818, 818, 821, 821, 822, 822, 1001, 1001, 1004, 1005, 1258, 1258, 1259, 1259, 1269, 1269, 1270, 1270], "highest_longitudinal_frequency_at_gamma_cm-1": 1402, "frequencies_at_zone_boundary_cm-1": {"A": [37, 37, 37, 37, 79, 79, 95, 95, 95, 95, 144, 144, 144, 144, 168, 168, 168, 168, 192, 192, 216, 216, 216, 216, 232, 232, 295, 295, 295, 295, 313, 313, 338, 338, 338, 338, 367, 367, 412, 412, 490, 490, 608, 608, 637, 637, 637, 637, 638, 638, 638, 638, 648, 648, 781, 781, 788, 788, 818, 818, 818, 818, 822, 822, 822, 822, 1002, 1002, 1005, 1005, 1258, 1258, 1258, 1258, 1269, 1269, 1269, 1269], "M": [93, 105, 118, 132, 133, 138, 138, 139, 142, 152, 155, 159, 172, 180, 187, 190, 193, 205, 210, 213, 237, 238, 244, 250, 259, 263, 282, 283, 288, 317, 320, 336, 380, 381, 386, 389, 391, 394, 401, 410, 429, 433, 493, 500, 544, 547, 549, 551, 589, 593, 641, 643, 682, 683, 742, 746, 751, 757, 791, 801, 803, 814, 841, 843, 844, 845, 1047, 1050, 1051, 1055, 1282, 1283, 1287, 1290, 1340, 1356, 1361, 1380], "L": [100, 100, 119, 119, 137, 137, 137, 137, 149, 149, 163, 163, 172, 172, 192, 192, 195, 195, 219, 219, 233, 233, 239, 239, 270, 270, 282, 282, 297, 297, 332, 332, 382, 382, 385, 385, 393, 393, 406, 406, 432, 432, 496, 496, 545, 545, 550, 550, 591, 591, 642, 642, 682, 682, 744, 744, 754, 754, 794, 794, 810, 810, 842, 842, 844, 844, 1048, 1048, 1054, 1054, 1282, 1282, 1289, 1289, 1345, 1345, 1373, 1373]}, "dispersion_cm-1": {"(ζ, 0, 0)": {"ζ = 0": [0, 0, 0, 60, 62, 77, 77, 106, 106, 139, 139, 145, 148, 148, 154, 167, 167, 184, 186, 188, 188, 202, 221, 229, 247, 248, 263, 293, 299, 299, 307, 316, 332, 332, 342, 342, 359, 365, 408, 417, 484, 488, 510, 602, 637, 638, 638, 638, 638, 639, 639, 639, 655, 661, 742, 780, 783, 789, 817, 818, 818, 821, 821, 822, 822, 888, 1001, 1001, 1004, 1005, 1258, 1258, 1259, 1269, 1269, 1270, 1270, 1402], "ζ = 1/4*": [70, 93, 100, 107, 117, 122, 126, 137, 142, 150, 160, 170, 171, 174, 181, 182, 186, 198, 203, 210, 211, 221, 225, 233, 234, 256, 258, 267, 294, 298, 309, 318, 331, 341, 348, 351, 370, 375, 410, 419, 456, 473, 505, 525, 593, 594, 595, 597, 617, 623, 641, 653, 657, 673, 742, 754, 754, 770, 810, 815, 822, 826, 832, 838, 842, 854, 1020, 1022, 1029, 1039, 1271, 1271, 1279, 1280, 1307, 1328, 1332, 1393], "ζ = 1/2": [93, 105, 118, 132, 133, 138, 138, 139, 142, 152, 155, 159, 172, 180, 187, 190, 193, 205, 210, 213, 237, 238, 244, 250, 259, 263, 282, 283, 288, 317, 320, 336, 380, 381, 386, 389, 391, 394, 401, 410, 429, 433, 493, 500, 544, 547, 549, 551, 589, 593, 641, 643, 682, 683, 742, 746, 751, 757, 791, 801, 803, 814, 841, 843, 844, 845, 1047, 1050, 1051, 1055, 1282, 1283, 1287, 1290, 1340, 1356, 1361, 1380]}, "(ζ, ζ, 0)": {"ζ = 0": [0, 0, 0, 60, 62, 77, 77, 106, 106, 139, 139, 145, 148, 148, 154, 167, 167, 184, 186, 188, 188, 202, 221, 229, 247, 248, 263, 293, 299, 299, 307, 316, 332, 332, 342, 342, 359, 365, 408, 417, 484, 488, 510, 602, 637, 638, 638, 638, 638, 639, 639, 639, 655, 661, 742, 780, 783, 789, 817, 818, 818, 821, 821, 822, 822, 888, 1001, 1001, 1004, 1005, 1258, 1258, 1259, 1269, 1269, 1270, 1270, 1402], "ζ = 1/3*": [115, 115, 123, 126, 133, 133, 139, 139, 161, 161, 165, 165, 166, 178, 187, 187, 208, 215, 218, 218, 240, 240, 261, 261, 264, 273, 299, 301, 328, 328, 338, 338, 357, 357, 366, 367, 375, 375, 389, 391, 425, 425, 495, 495, 536, 539, 541, 543, 606, 606, 698, 698, 714, 714, 720, 720, 730, 730, 753, 753, 758, 758, 862, 866, 877, 880, 1050, 1050, 1052, 1052, 1291, 1300, 1322, 1332, 1335, 1335, 1347, 1347], "ζ = 1/2": [93, 105, 118, 132, 133, 138, 138, 139, 142, 152, 155, 159, 172, 180, 187, 190, 193, 205, 210, 213, 237, 238, 244, 250, 259, 263, 282, 283, 288, 317, 320, 336, 380, 381, 386, 389, 391, 394, 401, 410, 429, 433, 493, 500, 544, 547, 549, 551, 589, 593, 641, 643, 682, 683, 742, 746, 751, 757, 791, 801, 803, 814, 841, 843, 844, 845, 1047, 1050, 1051, 1055, 1282, 1283, 1287, 1290, 1340, 1356, 1361, 1380]}, "(0, 0, ζ)": {"ζ = 0": [0, 0, 0, 60, 60, 77, 77, 106, 106, 139, 139, 145, 148, 148, 154, 167, 167, 186, 186, 188, 188, 200, 221, 229, 229, 247, 293, 293, 299, 299, 309, 316, 332, 332, 342, 342, 365, 368, 408, 417, 488, 492, 602, 617, 637, 637, 638, 638, 638, 638, 639, 639, 639, 655, 780, 783, 786, 789, 817, 817, 818, 818, 821, 821, 822, 822, 1001, 1003, 1004, 1005, 1258, 1258, 1259, 1259, 1269, 1269, 1270, 1270], "ζ = 1/4*": [20, 20, 40, 52, 52, 84, 84, 103, 103, 116, 139, 139, 148, 148, 166, 166, 174, 174, 177, 198, 202, 202, 223, 225, 225, 242, 293, 293, 298, 298, 310, 315, 334, 334, 341, 341, 366, 368, 409, 415, 489, 491, 604, 614, 637, 637, 637, 637, 638, 638, 639, 639, 642, 653, 780, 782, 787, 788, 817, 817, 818, 818, 821, 821, 822, 822, 1002, 1002, 1004, 1005, 1258, 1258, 1259, 1259, 1269, 1269, 1270, 1270], "ζ = 1/2": [37, 37, 37, 37, 79, 79, 95, 95, 95, 95, 144, 144, 144, 144, 168, 168, 168, 168, 192, 192, 216, 216, 216, 216, 232, 232, 295, 295, 295, 295, 313, 313, 338, 338, 338, 338, 367, 367, 412, 412, 490, 490, 608, 608, 637, 637, 637, 637, 638, 638, 638, 638, 648, 648, 781, 781, 788, 788, 818, 818, 818, 818, 822, 822, 822, 822, 1002, 1002, 1005, 1005, 1258, 1258, 1258, 1258, 1269, 1269, 1269, 1269]}}, "density_of_states": {"bin_width_cm-1": 100, "percent_of_modes": [2, 20, 14, 12, 6, 6, 8, 8, 8, 0, 5, 0, 5, 5]}, "mean_frequency_cm-1": 534, "mean_frequency_by_element_cm-1": {"K": 153, "Ca": 215, "Be": 668, "B": 918, "O": 520, "F": 285}, "debye_temperature_of_the_mean_frequency_K": 1025, "widest_gap_cm-1": 203, "branch_groups": [{"branches": 66, "range_cm-1": [0, 888], "kinetic_energy_percent": {"O": 46, "Be": 17}}, {"branches": 4, "range_cm-1": [1001, 1055], "kinetic_energy_percent": {"O": 82, "Be": 17}}, {"branches": 8, "range_cm-1": [1258, 1402], "kinetic_energy_percent": {"B": 71, "O": 28}}], "zero_point_energy_meV_per_atom": 99.3, "vibrational_free_energy_meV_per_atom": {"50 K": 99, "100 K": 98, "200 K": 92, "298 K": 79, "600 K": 11, "1000 K": -129}, "vibrational_entropy_J_per_K_mol_atoms": {"50 K": 0.7, "100 K": 3.3, "200 K": 9.4, "298 K": 14.8, "600 K": 27.7, "1000 K": 39.1}, "isochoric_heat_capacity_J_per_K_mol_atoms": {"50 K": 1.9, "100 K": 6.0, "200 K": 11.8, "298 K": 15.5, "600 K": 21.1, "1000 K": 23.3}, "isochoric_specific_heat_at_298_K_J_per_g_K": 0.861, "mean_on_site_force_constant_N_per_m": {"K": 60, "Ca": 132, "Be": 263, "B": 646, "O": 364, "F": 112}, "rms_displacement_along_one_axis_at_298_K_Å": {"K": 0.102, "Ca": 0.084, "Be": 0.08, "B": 0.073, "O": 0.088, "F": 0.106}, "rms_displacement_along_one_axis_at_0_K_Å": {"K": 0.055, "Ca": 0.048, "Be": 0.06, "B": 0.052, "O": 0.057, "F": 0.064}, "rms_displacement_by_axis_at_298_K_Å": {"K": {"c": 0.096, "perpendicular to c": 0.105}, "Ca": {"c": 0.08, "perpendicular to c": 0.086}, "Be": {"c": 0.093, "perpendicular to c": 0.073}, "B": {"c": 0.084, "perpendicular to c": 0.066}, "O": {"c": 0.114, "perpendicular to c": 0.071}, "F": {"c": 0.081, "perpendicular to c": 0.116}}}, "ground_state": {"method": "r²SCAN", "program": "dft", "energy_above_hull_meV_per_atom": 0, "magnetic_order": "none"}, "notes_on_the_results": {"notes": ["The zone's boundary is listed only where a wave doubles the cell. The softest mode there has 44% of its kinetic energy on O, 18% on Ca and 16% on K, and moves the atoms mostly perpendicular to c."]}, "run_times": {"this_property": ["r²SCAN single point (26 atoms, 72 k-points): 13 s on 4 vCPUs (AMD EPYC).", "r²SCAN single point, 65 runs: from 8 s (26 atoms, 72 k-points) to 33 s (52 atoms, 36 k-points) on 16 vCPUs (AMD EPYC), summing to 21 min.", "r²SCAN DFPT permittivity and Born charges with their ground state (26 atoms, 48 k-points, further k-points of its own for the field's response): 13 s on 16 vCPUs (AMD EPYC).", "phonopy, phonon spectrum and thermal properties from given force constants (26 atoms): 22 s on 4 vCPUs (Intel Xeon).", "phonopy, phonon density of states from given force constants (26 atoms): 9 s on 4 vCPUs (Intel Xeon).", "phonopy, phonon dispersion from given force constants (26 atoms): 2 s on 4 vCPUs (Intel Xeon).", "Together these used 5.7 vCPU-hours."]}}